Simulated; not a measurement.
{"formula": "Cs2KAlCl6", "space_group": "Fm-3m", "property": "Bader charges", "method": {"name": "r²SCAN+rVV10, with Bader's analysis of the density", "program": "our DFT code", "known_error": "In our tests on over 100 crystals, our DFT code's and VASP's mean charges of an element differed by 0.01 e in the median, and by about 0.3 e at most, in perchlorates, where our DFT code's match a calculation with all the electrons."}, "notes": ["A Bader charge is not an oxidation state: in a salt it's usually smaller, and in an alloy it also counts how the atoms share the space.", "Our own script averages the atoms' charges, and gives any maximum of the density on a bond between two like atoms of a non-metal or metalloid to those atoms.", "The remaining notes are on the crystal's structure and ground state.", "The gap of a halide in r²SCAN+rVV10 is typically 25 to 35% too narrow, by our tests."], "structure": {"cell": {"a": 10.535}, "sites": [["Cs", "8c", 0.25, 0.25, 0.25], ["K", "4a", 0, 0, 0], ["Al", "4b", 0.5, 0.5, 0.5], ["Cl", "24e", 0.2789, 0, 0]], "relaxed_in": "r²SCAN+rVV10", "starting_structure": "a calculated one from the Open Quantum Materials Database"}, "values": {"mean_charges_e": {"Cs": 0.88, "K": 0.84, "Al": 2.48, "Cl": -0.85}, "mean_basin_volumes_Å3": {"Cs": 38.4, "K": 18.9, "Al": 4.2, "Cl": 32.1}}, "ground_state": {"method": "r²SCAN+rVV10", "program": "our DFT code", "energy_above_hull_meV_per_atom": 0, "magnetic_order": "none"}, "run_times": {"this_property": ["Our DFT code, r²SCAN+rVV10 single point with Bader charges (10 atoms, 5×5×5 k-mesh): 16 s on 4 vCPUs (AMD EPYC)."]}}